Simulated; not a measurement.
{"formula": "Nb3TeI7", "space_group": "P3m1", "property": "point defect", "of": {"defect": "Br on I's site", "site": ["I", "3d", 0.8309, 0.1691, 0.7363]}, "method": {"name": "HSE06 supercell at one k-point, with the atoms held where r²SCAN+rVV10 left them after a search in PBEsol, and corrected for its size", "program": "VASP 6.6.1, with our DFT code for the band gap and the permittivities, and pydefect 0.10.1 for the correction"}, "notes": ["Charges from +2 to −2 were calculated, in a supercell of 55 atoms whose images lie 10.3 Å apart. There, at one mean-value k-point, away from Γ, VASP relaxed 16 defect structures with PBEsol, and then, with r²SCAN+rVV10, the best at each charge that the defect held. A relaxation stops, often at its first step in the second functional, once it is predicted to gain under 4 meV more in the first or 8 meV in the second, and that gain is counted. One that runs out of steps may have up to 50 meV left. The size correction (after Kumagai and Oba) uses a static permittivity of 7.4 to 11.0 by axis. Of three sites it is on the one that is lowest at a charge of 0, by 0.16 and 0.26 eV in PBEsol. Its other charges were started only there, and on another site its levels may differ.", "An electron that might trap itself beside it wasn't sought. Only the nearest neighbours are listed, so longer bonds may be left out."], "caution": "The crystal's structure or ground state is in some doubt; see the notes after the results.", "structure": {"cell": {"a": 7.67, "c": 6.949}, "sites": [["Nb", "3d", 0.132, 0.868, 0], ["Te", "1a", 0, 0, 0.2971], ["I", "1b", "1/3", "2/3", 0.7865], ["I", "3d", 0.5012, 0.4988, 0.2229], ["I", "3d", 0.8309, 0.1691, 0.7363]], "relaxed_in": "r²SCAN+rVV10", "starting_structure": "a calculated one from the Materials Project"}, "values": {"host_band_gap_eV": 1.17, "stable_charges": [0], "transition_levels": []}, "ground_state": {"method": "r²SCAN+rVV10", "program": "our DFT code", "energy_above_hull_meV_per_atom": 0, "magnetic_order": "none"}, "notes_on_the_results": {"notes": ["VASP then ran HSE06 on one of the defect's structures and on the perfect cell, with the atoms held. Those are the states that were stable in r²SCAN or might become so, and the hybrid hasn't tested any other charge. The valence-band top is the perfect cell's highest level, moved by r²SCAN's step from its k-point to the true top, and the gap of 1.2 eV is HSE06's by our DFT code. These values leave out spin–orbit coupling, which narrows the ground state's gap by 0.07 eV.", "The defect is neutral at every Fermi level, with no level found in the gap. No positive state was found to be stable in the gap. No negative state was found to be stable in the gap.", "Counting from the valence-band top, the study from r²SCAN+rVV10's energies, in the same gap, has no level in the gap.", "At a charge of 0, it has 2 Nb at 2.58 Å, where I had 2 Nb at 2.75 Å.", "The remaining notes are on the crystal's structure and ground state.", "At its size, the gap in r²SCAN+rVV10 is typically 20 to 40% too narrow, by our tests, and can be under half the real one."], "on_the_method": {"known_error": "This sort of defect wasn't checked systematically, but donors' levels deeper than 0.1 eV were 0.3 eV from measured ones on average, and anion vacancies' 0.5 eV."}}, "run_times": {"this_property": ["Our DFT code, r²SCAN single point, 2 runs (11 atoms): 13 s (36 k-points) and 23 s (150 k-points) on 4 vCPUs (AMD EPYC).", "Our DFT code, r²SCAN single point with band energies (11 atoms, 80 k-points, bands at 51 k-points): 15 s on 16 vCPUs (AMD EPYC).", "Our DFT code, r²SCAN single point with band energies (11 atoms, 80 k-points, bands at 10 k-points): 17 s on 4 vCPUs (AMD EPYC).", "Our DFT code, HSE06 single point (11 atoms, 48 k-points): 76 s on 16 vCPUs (Intel Xeon).", "Our DFT code, r²SCAN single point with band energies (11 atoms, 80 k-points, bands at 4 k-points): 14 s on 4 vCPUs (Intel Xeon).", "Our DFT code, r²SCAN DFPT Γ-point phonons, permittivity and Born charges with their ground state (11 atoms, 150 k-points, further k-points of its own for the field's response): 2.4 min on 16 vCPUs (Intel Xeon).", "pydefect, finite-size charge corrections, 12 runs: 2 to 3 s each on 4 vCPUs (AMD EPYC), summing to 26 s.", "Its runs, timed or not, include those on the perfect crystal, and the semilocal search for the defect's structures."]}}